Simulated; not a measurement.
{"formula": "Bi3InSe6", "space_group": "R3m", "property": "point defect", "of": {"defect": "Se vacancy", "site": ["Se", "3a", 0, 0, 0.4089]}, "method": {"name": "HSE06 supercell at one k-point, with the atoms held where r²SCAN+rVV10 left them after a search in PBEsol, and corrected for its size", "program": "VASP 6.6.1, with our DFT code for the band gap and the permittivities, our DFT code for the step to the valence-band top, and pydefect 0.10.1 for the correction", "known_error": "Seven anion vacancies' levels were 0.5 eV from measured ones on average. Any check of this hybrid's levels against measurement, here or in the notes, used r²SCAN's step from the supercell's highest filled level to the valence-band top. None was repeated with the hybrid's own step, which is used here. That step is calculated in our DFT code, and is taken to be the same in VASP."}, "notes": ["The remaining notes are on the crystal's structure and ground state.", "The ground state's two gaps alone don't show whether spin–orbit coupling has inverted the bands.", "Without spin–orbit coupling, the gap in r²SCAN+rVV10 of a compound of Pb, Bi or Po can be far wider than the real one, as it is in PbTe and Bi₂Te₃.", "With spin–orbit coupling a gap in r²SCAN+rVV10 is usually too narrow, unless the bands are inverted, so it needn't be nearer the real one than the gap without."], "caution": "Some of these results are doubtful; see the notes after them.", "structure": {"cell": {"a": 4.096, "c": 58.049}, "sites": [["Bi", "3a", 0, 0, 0], ["Bi", "3a", 0, 0, 0.1028], ["Bi", "3a", 0, 0, 0.5035], ["In", "3a", 0, 0, 0.6023], ["Se", "3a", 0, 0, 0.1972], ["Se", "3a", 0, 0, 0.2994], ["Se", "3a", 0, 0, 0.4089], ["Se", "3a", 0, 0, 0.6936], ["Se", "3a", 0, 0, 0.803], ["Se", "3a", 0, 0, 0.9136]], "relaxed_in": "r²SCAN+rVV10", "starting_structure": "a calculated one from the Materials Project"}, "values": {"host_band_gap_eV": 0.97, "stable_charges": [2, 0], "further_charges_may_be_stable": true, "transition_levels": [{"charges": "+2/0", "above_valence_band_eV": null, "below_conduction_band_eV": null}]}, "ground_state": {"method": "r²SCAN+rVV10", "program": "our DFT code", "energy_above_hull_meV_per_atom": 4, "magnetic_order": "none"}, "notes_on_the_results": {"notes": ["Charges from +2 to 0 were calculated, in a supercell of 70 atoms whose images lie 10.8 Å apart. There, at one mean-value k-point, away from Γ, VASP relaxed nine defect structures with PBEsol, and then, with r²SCAN+rVV10, the best at each charge that the defect held. A relaxation stops, often at its first step in the second functional, once it is predicted to gain under 4 meV more in the first or 8 meV in the second, and that gain is counted. One that runs out of steps may have up to 50 meV left. The size correction (after Kumagai and Oba) uses a static permittivity taken as 14 to 70 by axis. In our DFT code's perturbation theory with r²SCAN a polar vibration is too near zero in frequency to fix the permittivity, and that vibration is taken as real and very soft. Of three sites it is on the one that is lowest at a charge of +2, by 0.27 and 0.40 eV in PBEsol. Its other charges were started only there, and on another site its levels may differ. Of the six sites that Se has, only three were calculated.", "VASP then ran HSE06 on three of the defect's structures and on the perfect cell, with the atoms held. Those are the states that were stable in r²SCAN or might become so, and the hybrid hasn't tested any other charge. The valence-band top is the perfect cell's highest level, moved by HSE06's own step from its k-point to the true top, and the gap of 1.0 eV is HSE06's by our DFT code. These values leave out spin–orbit coupling, which narrows the ground state's gap by 0.60 eV. The step from the perfect cell's highest filled level to the valence-band top is 0.31 eV, by two HSE06 runs in our DFT code on r²SCAN+rVV10's structures: the perfect supercell at its one k-point, and the crystal's own cell on a k-mesh. Having only one k-point shifts that level, usually downwards through the exact exchange, and counting the step from it cancels that error.", "As the Fermi level rises through the gap, the defect's charge goes from +2 to 0. No negative state was found to be stable in the gap.", "At a charge of +2, its 3 nearest Bi (at first 2.84 Å away) move about 0.15 Å outwards. At a charge of 0, its 3 nearest Bi (at first 2.84 Å away) move about 0.15 Å inwards.", "No run was made at a negative charge, since the search stops where PBEsol shows no level of the defect's own for more electrons, so such a state isn't ruled out. Not every starting structure settled in the search for a distortion that traps an electron at a charge of +2, so a lower state at a charge of +1 may have been missed.", "At one or more charges, the potentials at the distant atoms, on which the correction for the supercell's size is aligned, disagree among themselves. So that correction is unusually uncertain there, and the values that it's likeliest to spoil aren't given."]}, "run_times": {"this_property": ["Our DFT code, r²SCAN single point, 2 runs (10 atoms): 11 s (49 k-points) and 14 s (169 k-points) on 4 vCPUs (Intel Xeon).", "Our DFT code, r²SCAN single point with band energies, 3 runs (10 atoms): from 11 s (49 k-points, bands at 3 k-points) to 18 s (49 k-points, bands at 28 k-points) on 4 vCPUs (AMD EPYC), summing to 42 s.", "Our DFT code, HSE06 single point with band energies (10 atoms, 64 k-points, bands at 4 k-points): 2.0 min on 16 vCPUs (AMD EPYC).", "Our DFT code, r²SCAN DFPT Γ-point phonons, permittivity and Born charges with their ground state (10 atoms, 100 k-points, 675-point k-mesh for the density and further k-points of its own for the field's response): 2.9 min on 16 vCPUs (AMD EPYC).", "pydefect, finite-size charge corrections, 12 runs: 2 to 9 s each on 4 vCPUs, summing to 43 s.", "Our DFT code, HSE06 single point of the perfect supercell for the step to the valence-band top (70 atoms, 1 k-point): 77 s on 16 vCPUs (Intel Xeon).", "Our DFT code, HSE06 single point with band edges for the step to the valence-band top (10 atoms, 98 k-points): 58 s on 16 vCPUs (Intel Xeon).", "Its runs, timed or not, include those on the perfect crystal, and the semilocal search for the defect's structures."]}}